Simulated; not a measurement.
{"formula": "Y3CoZn", "space_group": "C2/m", "property": "magnetic ordering temperature, exchange couplings and magnons", "method": {"name": "r²SCAN linear response, with a classical Monte Carlo", "program": "The DFT code and UppASD 6.0.2"}, "notes": ["The spins are turned slightly, with all the electrons free to relax, and the energy is mapped on E = −Σ J e·e over pairs of unit vectors, so a positive J favours parallel spins.", "The response is on a k-mesh of 200 points, with 212 empty bands and a smearing of 0.1 eV.", "The Curie–Weiss temperature is much rougher than an ordering temperature, and can have the wrong sign where couplings compete.", "A coupling's neighbours are the number of such pairs that an atom of its first site has, on average.", "The remaining notes are on the crystal's structure and ground state.", "r²SCAN puts the magnetic metals Cr, Fe and Co too low in energy beside many of their compounds, so one that has been made can seem unstable, most of all where that element is among its competing phases.", "r²SCAN can give a metal moments that are too large, or that the real one lacks, and can choose the wrong order."], "caution": "Some of these results are doubtful; see the notes after them.", "structure": {"cell": {"a": 9.989, "b": 6.249, "c": 8.652, "beta": 116.34}, "sites": [["Y", "4i", 0.023, 0, 0.2321], ["Y", "4i", 0.2938, 0, 0.6726], ["Y", "4i", 0.3125, 0, 0.1306], ["Co", "4g", 0, 0.318, 0], ["Zn", "4h", 0, 0.2969, 0.5]], "relaxed_in": "r²SCAN", "starting_structure": "a calculated one from the Alexandria database"}, "values": {"neel_temperature_K": 170, "mean_field_temperature_K": 379, "curie_weiss_temperature_K": 350, "model_keeps_the_order": true, "magnon_bandwidth_meV": 292, "fastest_magnon_speed_km_per_s": 18, "slowest_magnon_speed_km_per_s": 7.6, "mean_spins_within_spheres_μB": {"Co": 1.14}, "chief_couplings": [{"pair": "Co–Co", "distance_Å": 2.27, "neighbours": 1, "spins": "parallel", "J_meV": 61.1}, {"pair": "Co–Co", "distance_Å": 3.97, "neighbours": 1, "spins": "parallel", "J_meV": 8.7}, {"pair": "Co–Co", "distance_Å": 5.07, "neighbours": 2, "spins": "parallel", "J_meV": 3.5}, {"pair": "Co–Co", "distance_Å": 6.25, "neighbours": 2, "spins": "parallel", "J_meV": 6.0}, {"pair": "Co–Co", "distance_Å": 8.95, "neighbours": 2, "spins": "opposed", "J_meV": -1.2}]}, "ground_state": {"method": "r²SCAN", "program": "dft", "energy_above_hull_meV_per_atom": 89, "magnetic_order": "antiferromagnetic"}, "notes_on_the_results": {"notes": ["In this calculation it is a metal.", "All of one atom's couplings add up to: Co +98.1 meV. In such a sum each counts as positive where it favours this order. The model fades them out between 7 and 14 Å, and each sum is of the faded ones, though the chief couplings are given whole. In the model, parallel spins lie 3.9 meV per spin above this order, with the structure held.", "In the model this order is stable against every small turn, so no spiral, canting or other order lies lower.", "In one direction its order has next to no stiffness, since its layers or chains are hardly coupled or since couplings cancel, and a lone layer or chain of such spins never quite orders. So the Monte Carlo's figure is only an estimate: the temperature at which the order spreads across the finite sample that was simulated, or across one of its layers. Whether and where the real crystal orders would depend on its anisotropy and on quantum fluctuations, which are left out.", "The magnons are from linear spin-wave theory without anisotropy. The higher magnons would be broadened by the electrons' spin flips. The model holds these small moments at a fixed size, so its magnons may be far off.", "Moments this small change their size as they turn, which the model leaves out, so the temperatures may be wrong by a factor of two or more."]}, "run_times": {"this_property": ["r²SCAN single point (20 atoms, 36 k-points, spin-polarised, light settings): 23 s on 16 vCPUs (Intel Xeon).", "r²SCAN single point with exchange couplings (20 atoms, 200 k-points, spin-polarised): 89 min on 32 vCPUs (Intel Xeon).", "UppASD, classical Heisenberg Monte Carlo temperature scan with the model's ground state and spin waves (4 spins and 184 couplings per cell, supercells of some thousands of spins): 38 s on 16 vCPUs (AMD EPYC).", "Together these used 48 vCPU-hours."]}}